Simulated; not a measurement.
{"formula": "Cs2Ba3Cu2Sb2S10", "space_group": "C2/m", "property": "point defect", "of": {"defect": "P on S's site", "site": ["S", "8j", 0.063, 0.1448, 0.7359]}, "method": {"name": "DD-RSH-CAM supercell at one k-point, with the atoms held where r²SCAN+rVV10 left them after a search in PBEsol, and corrected for its size", "program": "VASP 6.6.1, with our DFT code for the band gap and the permittivities, and pydefect 0.10.1 for the correction", "known_error": "Four deep acceptors' levels were 0.4 to 1.2 eV deeper than measured."}, "notes": ["Charges from +1 to −3 were calculated, in a supercell of 57 atoms whose images lie 9.9 Å apart. There, at one mean-value k-point, away from Γ, VASP relaxed 19 defect structures with PBEsol, and then, with r²SCAN+rVV10, the best at each charge that the defect held. A relaxation stops, often at its first step in the second functional, once it is predicted to gain under 4 meV more in the first or 8 meV in the second, and that gain is counted. One that runs out of steps may have up to 50 meV left. The size correction (after Kumagai and Oba) uses a static permittivity of 10.0 to 14.6 by axis. Of three sites it is on the one that is lowest at a charge of −1, by 0.22 and 0.92 eV in PBEsol. Its other charges were started only there, and on another site its levels may differ.", "Only the nearest neighbours are listed, so longer bonds may be left out.", "The remaining notes are on the crystal's structure and ground state.", "r²SCAN+rVV10 puts Cu's and Ag's filled d levels too high, so such a compound's gap is typically 0.6 to 1.1 eV too narrow, and can close."], "caution": "Some of these results are doubtful; see the notes after them.", "structure": {"cell": {"a": 16.109, "b": 7.41, "c": 9.362, "beta": 116.67}, "sites": [["Cs", "4i", 0.2888, 0, 0.0665], ["Ba", "2a", 0, 0, 0], ["Ba", "4i", 0.1655, 0, 0.5117], ["Cu", "4h", 0, 0.2923, 0.5], ["Sb", "4i", 0.4336, 0, 0.7772], ["S", "4i", 0.3844, 0, 0.4906], ["S", "8j", 0.063, 0.1448, 0.7359], ["S", "8j", 0.1677, 0.2554, 0.2267]], "relaxed_in": "r²SCAN+rVV10", "starting_structure": "a calculated one from the Open Quantum Materials Database"}, "values": {"host_band_gap_eV": 3.09, "stable_charges": [1, 0, -1, -3], "further_charges_may_be_stable": true, "transition_levels": [{"charges": "+1/0", "above_valence_band_eV": 0.54, "below_conduction_band_eV": 2.55}, {"charges": "0/-1", "above_valence_band_eV": 1.83, "below_conduction_band_eV": 1.26}, {"charges": "-1/-3", "above_valence_band_eV": 2.52, "below_conduction_band_eV": 0.57}]}, "ground_state": {"method": "r²SCAN+rVV10", "program": "our DFT code", "energy_above_hull_meV_per_atom": 0, "magnetic_order": "none"}, "notes_on_the_results": {"notes": ["VASP then ran DD-RSH-CAM on six of the defect's structures and on the perfect cell, with the atoms held. Those are the states that were stable in r²SCAN or might become so, and the hybrid hasn't tested any other charge. The valence-band top is the perfect cell's highest level, moved by r²SCAN's step from its k-point to the true top, and the gap of 3.1 eV is DD-RSH-CAM's by our DFT code. These values leave out spin–orbit coupling, which hardly changes the ground state's gap. DD-RSH-CAM's share of exact exchange falls from 100% at short range to 18% at long range, which is the inverse of the crystal's electronic permittivity, and is half way between at 0.4 Å. In our tests DD-RSH-CAM gives Cu₂O its measured gap, but makes those of CuCl, CuBr and CuI 0.5 to 0.8 eV too wide.", "As the Fermi level rises through the gap, the defect's charge goes from +1 to 0, then −1, then −3. (+1/0) lies 0.54 eV above the valence-band top and 2.55 eV below the conduction-band bottom. (0/−1) lies 1.83 eV above the valence-band top and 1.26 eV below the conduction-band bottom. (−1/−3) lies 2.52 eV above the valence-band top and 0.57 eV below the conduction-band bottom. It takes more than one electron at once, but there the charge −2 lies 0.06 eV higher, so near that a negative U isn't shown.", "Counting from the valence-band top, the study from r²SCAN+rVV10's energies, in HSE06's gap of 2.4 eV, has (+1/0) at 0.48 eV; (0/−1) at 1.40 eV; (−1/−2) at 1.56 eV; (−2/−3) at 1.74 eV. That puts (+1/0) 1.93 eV, (0/−1) 1.01 eV, (−1/−2) 0.85 eV and (−2/−3) 0.67 eV below HSE06's conduction-band bottom.", "At a charge of −1, it has 1 S at 2.20 Å and 1 Cu at 2.26 Å, where S had 1 S at 2.15 Å and 1 Cu at 2.26 Å. At a charge of 0, with one unpaired electron and 52% of the atoms' spin on one P, it has 1 S at 2.11 Å and 1 Cu at 2.21 Å, where S had 1 S at 2.15 Å and 1 Cu at 2.26 Å. At a charge of −3, it has 1 S at 2.19 Å and 1 Cu at 2.26 Å, where S had 1 S at 2.15 Å and 1 Cu at 2.26 Å. At a charge of +1, it has 1 S at 2.06 Å and 1 Cu at 2.16 Å, where S had 1 S at 2.15 Å and 1 Cu at 2.26 Å.", "At a charge of +1, DD-RSH-CAM leaves a force of 0.9 eV/Å, net of any in the perfect cell, on an atom, so that state might gain up to some tenths of an eV by relaxing.", "Not every starting structure settled in the search for a distortion that traps a hole at a charge of −3, so a lower state at a charge of −2 may have been missed.", "In the study in r²SCAN, the last electron at a charge of −3 is bound hardly more deeply, if at all, than one that traps itself in the perfect crystal, which gains 0.77 eV with its self-interaction avoided. So it may belong or pass to the host, and that charge may not be stable."]}, "run_times": {"this_property": ["Our DFT code, r²SCAN DFPT permittivity and Born charges with their ground state (19 atoms, 36 k-points, further k-points of its own for the field's response): 53 s on 16 vCPUs (AMD EPYC).", "Our DFT code, RPA@r²SCAN dielectric matrix at one q-point with its ground state (19 atoms, 3 k-points, 2,083 empty bands, 150 eV screening cutoff): 2.4 min on 16 vCPUs (Intel Xeon).", "Our DFT code, DD-RSH-CAM single point (19 atoms, 3×3×3 k-mesh): 5.9 min on 16 vCPUs (Intel Xeon).", "Our DFT code, DD-RSH-CAM's screened stand-in single point with band energies (19 atoms, 3×3×3 k-mesh, bands at 3 k-points): 12 min on 16 vCPUs (Intel Xeon).", "Our DFT code, r²SCAN single point (19 atoms, 3×3×3 k-mesh): 12 s on 4 vCPUs (AMD EPYC).", "Our DFT code, r²SCAN single point (19 atoms, 100 k-points): 11 s on 16 vCPUs (AMD EPYC).", "Our DFT code, r²SCAN single point with band energies, 3 runs (19 atoms, 3×3×3 k-mesh): from 11 s (bands at 17 k-points) to 16 s (bands at 68 k-points) on 16 vCPUs (AMD EPYC), summing to 41 s.", "Our DFT code, HSE06 single point with band energies (19 atoms, 3×3×3 k-mesh, bands at 3 k-points): 3.1 min on 16 vCPUs (AMD EPYC).", "Our DFT code, r²SCAN single point with band energies (19 atoms, 36 k-points, bands at 4 k-points): 32 s on 4 vCPUs (Intel Xeon).", "Our DFT code, r²SCAN DFPT Γ-point phonons, permittivity and Born charges with their ground state (19 atoms, 36 k-points, further k-points of its own for the field's response): 64 s on 16 vCPUs (AMD EPYC).", "pydefect, finite-size charge corrections, 44 runs: 1 to 4 s each on 4 vCPUs, summing to 1.8 min.", "Its runs, timed or not, include those on the perfect crystal, and the semilocal search for the defect's structures."]}}